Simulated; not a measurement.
{"formula": "Au2SnBi", "space_group": "Pm", "property": "relaxed structure and formation energy", "method": {"name": "r²SCAN", "program": "dft", "known_error": "On compounds other than oxides and halides in our tests, it missed measured formation enthalpies by 0.06 eV per atom and volumes by 1.6% on average. Its competing phases and elements may have used any of our builds. Put on one zero, their energies agreed within 0.13 meV per atom in nine of ten, but about one magnetic run in fifty ended in another state."}, "notes": ["A learned potential took the relaxation's first steps, and DFT finished it. No distortion of lower symmetry was looked for, except any that an order of spins or orbitals brings, so the crystal may be unstable against one.", "The values with spin–orbit coupling rest on a further run, with no atom moved. All the others leave it out. In our tests on four compounds of Pb, formation energies lay 0.12 eV per atom below measured enthalpies on average without the coupling, and 0.03 below with it.", "The hull is built from a list of measured and predicted phases of these elements, in the same method. Most of those were relaxed by a learned potential and then loosely by DFT, which in a few left the potential's cell as it was.", "In our tests the cohesive energies of 22 transition metals missed by 0.4 eV per atom on average, and a compound carries its elements' errors in proportion.", "Without spin–orbit coupling, which lowers free atoms of Tl, Pb, Bi and Po, the cohesive energy is too high.", "The states at the Fermi level are averaged over about 0.1 eV.", "A label such as Au1 counts that element's sites, in the structure's order.", "The formation energy is relative to fcc Au, grey Sn and rhombohedral Bi.", "r²SCAN puts grey tin, the reference for Sn, about 0.1 eV per atom too far below white tin, the metal (against the real difference in Mehl et al., arXiv:2010.07168). So a metal's formation energy can be about 0.1 eV too high for each Sn atom, as our fit to measured intermetallics also finds, with a wide scatter. That changes its energy above the hull only where elemental Sn is a competing phase."], "structure": {"cell": {"a": 4.227, "b": 4.009, "c": 5.742, "beta": 105.98}, "sites": [["Au", "1a", 0, 0, 0], ["Au", "1b", 0.3028, 0.5, 0.3813], ["Sn", "1a", 0.8305, 0, 0.4778], ["Bi", "1b", 0.4702, 0.5, 0.9013]], "relaxed_in": "r²SCAN", "before_relaxation": {"source": "a calculated one, made by putting other elements into a structure from the Materials Project or the Crystallography Open Database and relaxing it with the learned potential PET-OMat", "space_group": "Cm", "cell": {"a": 8.179, "b": 8.485, "c": 5.855, "beta": 109.64}, "sites": [["Au", "2a", 0, 0, 0], ["Au", "2a", 0.491, 0, 0.995], ["Au", "4b", 0.0922, 0.2514, 0.3637], ["Sn", "2a", 0.3657, 0, 0.4667], ["Sn", "2a", 0.8692, 0, 0.4711], ["Bi", "4b", 0.2213, 0.253, 0.8938]]}}, "values": {"formation_energy_eV_per_atom": -0.03, "energy_above_hull_meV_per_atom": 44, "cohesive_energy_eV_per_atom": 3.13, "band_gap_eV": 0.0, "states_at_fermi_level_per_eV_per_atom": 0.43, "unenhanced_sommerfeld_coefficient_mJ_per_K2_per_mol_of_atoms": 1.02, "density_g_per_cm3": 12.81, "volume_Å3_per_atom": 23.38, "magnetic_order": "none", "formation_energy_with_spin_orbit_eV_per_atom": 0.002, "band_gap_with_spin_orbit_eV": 0.0, "states_at_fermi_level_with_spin_orbit_per_eV_per_atom": 0.44, "dimensions_of_bonding": 3, "is_polar": true, "nearest_neighbours_Å": {"Au–Bi": 2.87, "Au–Sn": 2.88}, "neighbours": {"Au1": "2 Sn at 2.88 and 3.02 Å, 4 Bi (2 at 2.94 and 2 at 2.98 Å) and 2 Au at 2.98 Å", "Au2": "2 Bi at 2.87 and 3.03 Å, 4 Sn (2 at 2.94 and 2 at 2.99 Å) and 2 Au at 2.98 Å", "Sn": "6 Au at 2.88 to 3.02 Å", "Bi": "6 Au at 2.87 to 3.03 Å"}, "shortest_distances_of_other_pairs_Å": {"Sn–Bi": 3.69}, "lowest_mixture_of_other_formulas": [{"formula": "Au3SnBi2", "space_group": "Cmcm", "share_of_atoms": 0.75, "formation_energy_eV_per_atom": -0.056, "structure_is_from": "Alexandria"}, {"formula": "AuSn", "space_group": "P6_3/mmc", "share_of_atoms": 0.25, "formation_energy_eV_per_atom": -0.13, "structure_is_from": "the Materials Project"}], "energy_above_that_mixture_meV_per_atom": 44}, "notes_on_the_results": {"notes": ["The crystal's relaxation began in space group Cm with 8 atoms in the primitive cell, and ended within 0.03 Å of the higher symmetry of space group Pm.", "Another structure of this formula, one from Alexandria in space group Pmmn, lies 44 meV per atom below the crystal. That structure has a formation energy of −0.075 eV per atom and 24.3 Å³ per atom, and is listed with 8 atoms in its primitive cell. On its own mesh of k-points, that structure's gap is zero in r²SCAN.", "No lower state came from starting with parallel or opposed spins."]}, "run_times": {"relaxation_and_ground_state": ["r²SCAN single point, 23 runs: from 8 s (4 atoms, 336 k-points, spin-polarised, light settings) to 98 s (16 atoms, 84 k-points, spin-polarised, light settings) on 4 vCPUs, summing to 15 min.", "r²SCAN relaxation, 4 runs: from 45 s (4 atoms, 420 k-points, 7 steps) to 4.4 min (8 atoms, 480 k-points, 7 steps) on 4 vCPUs (Intel Xeon), summing to 8.6 min.", "r²SCAN relaxation (4 atoms, 2,244 k-points, 6 steps): 26 s on 16 vCPUs (AMD EPYC).", "r²SCAN single point with band energies (4 atoms, 490 k-points, bands at 609 k-points): 22 s on 4 vCPUs (Intel Xeon 6975P-C).", "r²SCAN single point with density of states (4 atoms, 1,536 k-points): 35 s on 4 vCPUs (AMD EPYC 9R45).", "r²SCAN+SOC single point with density of states (4 atoms, 1,536 k-points): 3.1 min on 4 vCPUs (Intel Xeon 6975P-C).", "Together these used 2.0 vCPU-hours."]}}